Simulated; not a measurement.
{"fragment": "Ru(CH2CHCHCH2)(CO)3", "formula": "RuC7H6O3", "covered_by": "O*, 16 in the cell, or 10.1 a nm²", "face": "Ru(0001)", "about": "Part of a network of reactions for the thermal atomic layer deposition of Ru on itself. The slab was cut from the crystal at rev-vdW-DF2's lattice (a = 2.711, c = 4.276 Å), and is 6.4 Å thick, with its lowest 50% of atoms held. In rev-vdW-DF2's tests of this slab with Cl, CO and an adatom, a finer k-mesh than the energies' moved an energy of adsorption by up to 0.01 eV (0.5%), a wider cell (where the site was the same) by 0.01 eV (0.6%), and more held layers by 0.07 eV (3.3%), where the percentages are of those energies' mean size.", "method": "Plane-wave PAW DFT in our DFT code. rev-vdW-DF2 made the structures and vibrations, from starts that learned potentials proposed, and r²SCAN+rVV10, optB88-vdW and RPBE are single points on those structures. optB88-vdW is close kin to rev-vdW-DF2, so their agreement shows little. RPBE has no dispersion, so it binds large fragments too weakly, to the slab and to each other. A star marks what is adsorbed. Energies are electronic, with no zero-point energy unless they say so. PET-MAD ran with D3 dispersion. The slab is Ru100, with its lowest 50 atoms held, in a cell of 1.59 nm² by 27.5 Å, with a dipole correction. Its k-mesh is 2×2 shifted for structures and 3×3 shifted for energies, which are extrapolated from a Gaussian smearing of 0.2 eV. Each energy had a search for lower electronic states. rev-vdW-DF2's also tested for a magnet, and the other methods have spin only where it found one. In a bond or a structure the slab's atoms are marked (s) and the layer's (l), and z is from the slab's highest atom under the layer alone. Atoms count as bonded within 1.22 times the sum of their covalent radii plus 0.1 Å, and hollows of different stacking aren't told apart. Wavenumbers are with the slab held still, so by the reduced mass the stretch of a bond to one of its atoms is too low, by up to about half where that atom is much the lighter. The layer is held still too, so the stretch of a heavy atom's bond to one of its light atoms can be several times too low. The layer's copies are spectators, and whatever the equation names is added to them. Every structure has that same count, which stay whole on the slab but are arranged anew, and its energy is taken against the layer alone, as its own search arranged it, which needn't be the lowest way. What is added can squeeze the spectators into the rest of a small cell, which can cost more than on a wide face at this coverage. Only a metal atom that is added, bare or in a complex, may bond to spectators, and not if one of its ligands is their like. Any other bond to one counts as another species, and so as another step. Whether such a layer would form, or last at a process's temperature, isn't tested here.", "the_layer_alone_in_rev-vdW-DF2": {"copies_by_their_bonds": {"O to 3 Ru": 16}}, "known_errors": ["Against 9 binding energies of H, O and small molecules on Ru, Rh and Ir, derived from measurements, the mean absolute error was 0.33 eV (29% of the mean size) in rev-vdW-DF2, 0.49 (43%) in r²SCAN+rVV10, 0.33 (29%) in optB88-vdW and 0.29 (25%) in RPBE. In rev-vdW-DF2, all of them were too strong. RPBE's error is mostly that of NH₃ and two alkanes, which it binds too weakly or not at all. In rev-vdW-DF2, 7 differences between them of over 0.2 eV (0.61 on average) were 25% off, and 100% had the right sign. So rev-vdW-DF2 missed our pass mark (0.2 eV and 25%, with differences under 50% off and 85% right in sign). Trends between faces are barely tested. No measured case had a halogen, a precursor or a large ligand, or was on Mo or a compound.", "In all 26 whole reactions that were checked against tabulated enthalpies (of metal halides, carbonyls and RuO₄), all four methods put the way from the gaseous precursor to the film too far uphill, by a mean 1.6 to 1.9 eV a molecule (47% to 57% of the mean size). Their spread doesn't show this error, and how it's shared among the steps is unknown.", "That check is of clean faces. Among spectators only two values were checked, water's binding among O on Ru and CO's barrier to burning among O on Rh (with 0.44 of a layer, against the measured 0.5), and the mean absolute error was 0.18 eV (20% of the mean size) in rev-vdW-DF2, 0.33 (37%) in r²SCAN+rVV10, 0.18 (21%) in optB88-vdW and 0.27 (30%) in RPBE. These are too few for a pass.", "A lower arrangement may exist. A fragment that is no step's reactant has seldom had such a start.", "Of 161 random states and tops on covered faces, a search twice as long from another seed found one lower by over 0.1 eV for 29 (18%), by 1.12 eV at most, and only a higher one for 25. It found one for 1 of the 2 that had none.", "In 14 random cases with no spin in the narrower cells, VASP's r²SCAN+rVV10 gave the saddles' heights over their two ends within 0.008 eV of this program's on average (1.0% of their mean size), and 0.04 eV at worst."], "search": "The learned potential PET-MAD relaxed 56 starts, and then 40 changes to the lowest. The starts brought the free molecule down onto the layer or into a hole in it, or took its poses from the clean face, so a lower form may lie behind a barrier. Some were set aside, as it broke up (1 start). Another learned potential relaxed the lowest again. DFT relaxed 4 of the proposed structures.", "reaction": "Ru(CH2CHCHCH2)(CO)3(g) → Ru(CH2CHCHCH2)(CO)3*", "its_energy_eV": {"covered": {"rev-vdW-DF2": -1.56, "r²SCAN+rVV10": -2.22, "optB88-vdW": -1.47, "RPBE": 1.38, "range": "3.60 eV, 217% of their mean size (0.75 eV without RPBE)", "signs": "differ, but only by RPBE's"}, "clean": {"rev-vdW-DF2": -4.23, "r²SCAN+rVV10": -4.88, "optB88-vdW": -4.0, "RPBE": -1.61}}, "rise_from_the_clean_face_eV": {"rev-vdW-DF2": 2.67, "r²SCAN+rVV10": 2.66, "optB88-vdW": 2.53, "RPBE": 2.99, "range": "0.46 eV, 17% of their mean size (0.14 eV without RPBE)", "signs": "agree"}, "entrance": "PET-MAD pressed the molecule through the layer onto the slab and lifted it off in several ways, and DFT relaxed only the highest point of the lowest one or two, with the height of its centre held and springs that keep its bonds from stretching far, which can raise it. A point whose layer then moved by over 0.8 Å is passed over, so the easiest way in may be lower. It lay 4.3 Å from the slab, and at -0.21 eV against the free molecule in rev-vdW-DF2. So no clear barrier over the gas was seen, but the potential may hide one further in.", "in_rev-vdW-DF2": {"bonded": "Ru to 3 Ru; C to 1 Ru (×3); C to 3 Ru", "bonded_on_the_clean_face": "Ru to 3 Ru; C to 1 Ru (×3); C to 3 Ru (×2); H to 1 Ru", "bonds_to_the_slab_Å": {"Ru1–Ru(s)": [2.65, 2.74, 2.83], "C7–Ru(s)": [2.43], "C9–Ru(s)": [2.43], "C12–Ru(s)": [2.23], "C16–Ru(s)": [2.06, 2.07, 2.09]}, "own_bonds_Å": {"Ru1–C2": 2.21, "Ru1–C5": 2.21, "C2–C5": 1.41, "C5–C7": 1.45, "C7–C9": 1.41, "Ru1–C12": 1.93, "C12–O13": 1.18, "Ru1–C14": 1.91, "C14–O15": 1.15, "Ru1–O17": 2.23, "C16–O17": 1.24}, "bader_charge_e": -0.1, "bader_charges_e": {"Ru1": 0.72, "C2": -0.1, "C5": -0.08, "C7": -0.08, "C9": -0.16, "C12": 0.78, "O13": -1.08, "C14": 1.04, "O15": -1.07, "C16": 0.5, "O17": -1.05}, "work_function_eV": {"the_layer_alone": 6.42, "with_it": 5.6}, "wavenumbers_cm-1": "63 70 81 95 119 124 145 165 197 204 219 230 309 321 327 369 389 407 432 438 448 456 475 493 509 515 540 757 815 876 894 960 981 987 1029 1196 1211 1226 1295 1396 1444 1475 1489 1823 2039 2983 3038 3038 3070 3105 3128", "to_the_nearest_spectators_Å": ["H11–O(l) 2.09", "H10–O(l) 2.33", "O13–O(l) 2.71"], "structure_Å": "Ru1 0.00 0.00 2.16; C2 -0.90 0.56 4.10; H3 -0.94 -0.29 4.78; H4 -0.41 1.46 4.49; C5 -1.89 0.66 3.10; H6 -2.61 -0.17 3.00; C7 -2.24 1.90 2.44; H8 -1.57 2.75 2.58; C9 -3.57 2.15 2.07; H10 -3.93 3.18 2.16; H11 -4.32 1.40 2.35; C12 0.76 1.78 2.13; O13 1.20 2.64 2.79; C14 1.42 -0.49 3.35; O15 2.27 -0.78 4.05; C16 -1.01 -2.17 1.32; O17 -0.90 -2.00 2.54; Ru(s) 0.34 1.57 -0.06; Ru(s) 1.68 -0.77 0.01; Ru(s) -1.04 -0.74 -0.16; Ru(s) -2.38 1.57 0.03; Ru(s) -2.37 -3.07 0.05; Ru(s) 0.33 -3.10 0.01; O(l) -5.17 -0.04 1.11; O(l) -2.41 4.62 1.13; O(l) 0.30 4.63 1.19"}, "notes_on_the_results": {"doubts": ["Ru(CH2CHCHCH2)(CO)3* has a ligand that touches its Ru only by another atom than the usual C, which is 2.54 Å away.", "Ru(CH2CHCHCH2)(CO)3* on the clean face has a ligand that touches its Ru only by another atom than the usual C, which is 2.66 Å away."]}, "run_times": ["a search for a fragment's layers with the learned potential PET-MAD (137 atoms): 3,325 s on 16 vCPUs (AMD EPYC).", "anneals by molecular dynamics, and relaxations with a learned potential, and not DFT (116 atoms): 103 s on one shared H100.", "relaxations with a learned potential, and not DFT, 2 runs (116 to 133 atoms): 1 to 3 s each on one shared H100.", "rev-vdW-DF2 relaxation of a slab in our DFT code, 8 runs (116 to 133 atoms): 72 to 2,486 s each on 16 vCPUs (AMD EPYC, Intel Xeon).", "rev-vdW-DF2 single point on a slab in our DFT code, with a search for lower electronic states, 5 runs (116 to 133 atoms): 68 to 1,372 s each on 16 vCPUs (AMD EPYC, Intel Xeon).", "a search for a fragment's poses with the learned potential PET-MAD (117 atoms): 2,322 s on 16 vCPUs (AMD EPYC).", "a search for a fragment's poses among spectators with the learned potential PET-MAD (133 atoms): 1,277 s on 16 vCPUs (AMD EPYC).", "r²SCAN+rVV10 single point on a slab in our DFT code, with a search for lower electronic states, 4 runs (116 to 133 atoms): 472 to 798 s each on 16 vCPUs (AMD EPYC, Intel Xeon).", "optB88-vdW single point on a slab in our DFT code, with a search for lower electronic states, 4 runs (116 to 133 atoms): 104 to 547 s each on 16 vCPUs (AMD EPYC, Intel Xeon).", "RPBE single point on a slab in our DFT code, with a search for lower electronic states, 4 runs (116 to 133 atoms): 77 to 234 s each on 16 vCPUs (AMD EPYC, Intel Xeon).", "rev-vdW-DF2 force constants of an adsorbate by finite differences in our DFT code, 3 runs (133 atoms): 2,230 to 5,555 s each on 16 vCPUs (Intel Xeon).", "rev-vdW-DF2 relaxation with a molecule's height held in our DFT code, with the learned potential PET-MAD choosing the steps (133 atoms): 713 s on 16 vCPUs (Intel Xeon).", "a run of our DFT code that needed more memory, 2 runs (116 to 133 atoms): 279 to 822 s each on 16 vCPUs (AMD EPYC, Intel Xeon).", "rev-vdW-DF2 single point on a slab in our DFT code, with a search for lower electronic states, 2 runs (116 to 133 atoms): 486 to 858 s each on 32 vCPUs (AMD EPYC, Intel Xeon)."]}